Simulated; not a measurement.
{"formula": "KCaF3", "space_group": "Pnma", "property": "point defect", "of": {"defect": "K on Ca's site"}, "method": {"name": "r²SCAN supercell at one k-point, searched from several starting structures in PBEsol, corrected for its size, and set against HSE06's band edges", "program": "VASP 6.6.1, with our DFT code for the band edges and the permittivity, and pydefect 0.10.1 for the correction"}, "notes": ["Charges from +3 to −1 were calculated, in a supercell of 80 atoms whose images lie 12.2 Å apart. There, at one mean-value k-point, away from Γ, VASP relaxed 19 defect structures with PBEsol, and then, with r²SCAN, the best at each charge that the defect held. A relaxation stops, often at its first step in the second functional, once it is predicted to gain under 4 meV more in the first or 8 meV in the second, and that gain is counted. One that runs out of steps may have up to 50 meV left. The size correction (after Kumagai and Oba) uses a static permittivity of 7.2 to 10.0 by axis.", "Only the nearest neighbours are listed, so longer bonds may be left out.", "The remaining notes are on the crystal's structure and ground state.", "The gap of a halide in r²SCAN is typically 25 to 35% too narrow, by our tests."], "caution": "Some of these results are doubtful; see the notes after them.", "structure": {"cell": {"a": 6.227, "b": 8.697, "c": 6.113}, "sites": [["K", "4c", 0.0422, 0.25, 0.4891], ["Ca", "4a", 0, 0, 0], ["F", "4c", 0.4719, 0.25, 0.5831], ["F", "8d", 0.2096, 0.5443, 0.708]], "relaxed_in": "r²SCAN", "starting_structure": "a calculated one from the Materials Project"}, "values": {"stable_charges": null, "transition_levels": null, "formation_energy_with_fermi_level_at_valence_band_top_eV": null, "formation_energy_with_fermi_level_in_mid_gap_eV": null}, "ground_state": {"method": "r²SCAN", "program": "our DFT code", "energy_above_hull_meV_per_atom": 1, "magnetic_order": "none"}, "notes_on_the_results": {"notes": ["The band edges are HSE06's, by our DFT code, 9.0 eV apart. Aligned by the mean electrostatic potential, HSE06's valence-band top lies 1.04 eV below r²SCAN's, and its conduction-band bottom 0.26 eV above r²SCAN's, whose gap is 7.66 eV with the supercell's settings. Unless it is said below, a deep level stays put while those edges move, so its depth changes by that edge's shift.", "The defect's levels aren't settled, since at a charge of +2 and +1 a run didn't finish or didn't settle.", "The study goes on without counting those runs of the defect, so none of the numbers below is settled. As the Fermi level rises through the gap, the defect's charge goes from 0 to −1. (0/−1) lies 2.99 eV above the valence-band top and 5.97 eV below the conduction-band bottom: its hole traps itself on a pair of F that were 3.00 Å apart. That comes from the closed shell's own orbital, counted from the band edge, which avoids the self-interaction that spreads such a carrier. This level moves with that edge, so HSE06's shift is no part of its depth. A missing state could only deepen the acceptor level.", "At a charge of −1, it has 6 F at 2.48 Å, where Ca had 6 F at 2.24 Å. At a charge of 0 the defect has the trapped hole. It is shared by two F, which close from 3.00 to 2.00 Å and hold 56% and 40% of its orbital.", "Formation energy, not settled: −0.49 eV with the Fermi level in mid-gap (1.00 eV at the valence-band top and −4.97 eV at the conduction-band bottom), under the conditions of growth that favour the defect most, with chemical potentials, counted from the elements at 0 K, of −4.77 eV for K and −10.55 eV for Ca, in equilibrium with F₂ gas at 1000 K and 1 bar, solid CaF₂ from the Materials Project and solid KF from the Materials Project. Under the conditions that favour it least, it costs 4.77 eV more. Where the energy is below zero, the defect would form until it had moved the Fermi level. These energies put the crystal 1 meV per atom above its competing phases of other formulas, which is within the functional's error, so it is taken as level with them, which narrows the chemical potentials' range or fixes them.", "At a charge of 0 the defect can capture an electron from the conduction-band bottom, which frees 5.97 eV. Its luminescence isn't settled, since its levels aren't, so these numbers are only for information. The atoms then move, by 6.8 amu^½ Å in mass-weighted distance, and give 2.71 eV to phonons, so the emission peaks at 3.26 eV. Of that relaxation, 0.62 eV is the correction for the cell's size, mostly for the ions' polarisation beyond it. The motion and its forces are only those within the cell. By the forces that set off that motion, the phonons' mean energy is 50 meV, and so the Huang–Rhys factor is 54. That makes the band 0.87 eV wide at half its height in the cold, and 1.00 eV at 300 K. The two states' parabolas cross 0.98 eV up, which is the classical barrier to capture without light. Any error in HSE06's gap passes into these energies.", "At a charge of +2 and +1 at least one starting structure didn't settle, or rearranged the whole cell, and is left out.", "The remaining notes are on the crystal's structure and ground state.", "Learned potentials relaxed some other structures of this formula and put them higher, and DFT didn't calculate them, so one may still be lower."], "on_the_method": {"known_error": "This sort of defect wasn't checked systematically, but donors' levels deeper than 0.1 eV were 0.4 eV from measured ones on average, and anion vacancies' 0.6 eV; formation energies were 0.5 eV off for Schottky and Frenkel pairs, nearly all in halides, and a like calculation of neutral oxygen vacancies was 0.8 eV off."}}, "run_times": {"this_property": ["Our DFT code, r²SCAN single point (20 atoms, 36 k-points): 8 s on 4 vCPUs (AMD EPYC).", "Our DFT code, HSE06 single point with band energies (20 atoms, 3×3×3 k-mesh, bands at 2 k-points): 80 s on 16 vCPUs (AMD EPYC).", "Our DFT code, r²SCAN single point with band energies (20 atoms, 64 k-points, bands at 4 k-points): 18 s on 4 vCPUs (AMD EPYC).", "Our DFT code, r²SCAN DFPT Γ-point phonons, permittivity and Born charges with their ground state (20 atoms, 36 k-points, further k-points of its own for the field's response): 34 s on 16 vCPUs (AMD EPYC).", "pydefect, finite-size charge corrections, 24 runs: 2 to 3 s each on 4 vCPUs, summing to 54 s.", "Its runs, timed or not, include those on the perfect crystal, and any on an element, but not those behind its hull of competing phases."]}}